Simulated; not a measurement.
{"formula": "SrHgGeSe4", "space_group": "Ama2", "property": "orbital make-up of the electronic states", "method": {"name": "r²SCAN+rVV10, with Löwdin's projections of the states", "program": "our DFT code", "known_error": "In our tests on 61 crystals, our DFT code and VASP agreed within 0.05 eV on a centre and 1 point on a share nine times in ten, but another choice of orbitals often changes a share by 10 to 60% of itself, and typically moves a centre by 0.1 eV, or by 0.3 for an early metal's d and 0.7 for a metal's p."}, "notes": ["Our DFT code projects the states on free atoms' orbitals, made orthogonal by Löwdin's method, and our own script averages over energy, so counts and shares are approximate.", "A shell's centre is the mean energy of the middle 80% of its filled states, over all its element's atoms, and its marks are the means around their 10% and 90% points. Its count includes its share of the bonds, so a formally empty shell has one too.", "Energies are from the valence-band top, and states are counted down to −17 eV. A shell may have gaps between its marks, so its centre is a mean and needn't be a level. Weight in a distant band can pull a mark far out, and the centre too.", "The shares of the highest filled and the lowest empty state are means over any states that are degenerate with them. Those within 0.3 eV can differ, since a flatter band nearby can outweigh that state.", "The rest of the states lies in shells that aren't named, such as most elements' outer s, or in no orbital, as between the atoms. Most metals' empty p shells aren't projected on, so their neighbours' counts and shares take in part of that weight.", "The empty d shell of Sr is projected on for the shares, and not for the counts.", "The d shell of Sr is wide enough to take in part of the neighbours' states, so its weight in the filled states can be too high.", "These states are calculated without spin–orbit coupling, which would split Hg 5d and Se 4p.", "The remaining notes are on the crystal's structure and ground state.", "The gap in r²SCAN+rVV10 is typically 20 to 30% too narrow, by our tests."], "values": {"filled_shells": {"Hg 5d": {"electrons_per_atom": 10.0, "centre_eV": -6.44, "lower_mark_eV": -6.8, "upper_mark_eV": -5.5}, "Ge 4s": {"electrons_per_atom": 1.3, "centre_eV": -9.65, "lower_mark_eV": -14.0, "upper_mark_eV": -6.5}, "Ge 4p": {"electrons_per_atom": 2.3, "centre_eV": null, "lower_mark_eV": null, "upper_mark_eV": -2.5}, "Se 4p": {"electrons_per_atom": 4.8, "centre_eV": -2.19, "lower_mark_eV": -5.3, "upper_mark_eV": -0.7}}, "shares_within_0.3_eV_of_the_valence_band_top_percent": {"Se 4p": 89, "Hg 5d": 5, "Sr 4d": 2, "Ge 4p": 1, "the rest": 3}, "shares_within_0.3_eV_of_the_conduction_band_bottom_percent": {"Se 4p": 42, "Ge 4s": 22, "Sr 4d": 10, "Ge 4p": 2, "the rest": 23}, "shares_of_the_highest_filled_state_percent": {"Se 4p": 91, "Hg 5d": 6, "Sr 4d": 1, "the rest": 2}, "shares_of_the_lowest_empty_state_percent": {"Se 4p": 41, "Ge 4s": 29, "Sr 4d": 15, "Ge 4p": 1, "the rest": 14}}, "structure": {"cell": {"a": 10.827, "b": 10.739, "c": 6.687}, "sites": [["Sr", "4a", 0, 0, 0], ["Hg", "4b", 0.25, 0.1675, 0.4406], ["Ge", "4b", 0.25, 0.2821, 0.9834], ["Se", "4b", 0.25, 0.0896, 0.8022], ["Se", "4b", 0.25, 0.4357, 0.7379], ["Se", "8c", 0.0755, 0.2709, 0.1973]], "relaxed_in": "r²SCAN+rVV10", "starting_structure": "a measured one from the Crystallography Open Database"}, "ground_state": {"method": "r²SCAN+rVV10", "program": "our DFT code", "energy_above_hull_meV_per_atom": 0, "magnetic_order": "none"}, "notes_on_the_results": {"notes": ["Part of Ge 4p lies far down, among the s bands, which pull its lower mark down to −12.7 eV, and can pull its centre too, which comes out at −5.81 eV, so neither is given as a value."]}, "run_times": {"this_property": ["Our DFT code, r²SCAN+rVV10 single point with density of states, 2 runs (14 atoms, 75 k-points, 500-point k-mesh for the density of states): 58 to 59 s each on 16 vCPUs (AMD EPYC).", "Of these, the runs added for the analysis of the shells (methods run: r²SCAN+rVV10) used 15 vCPU-minutes.", "Of these, the runs added for the analysis of the band edges (methods run: r²SCAN+rVV10) used 16 vCPU-minutes.", "A calculation may also rest on runs that weren't added for it."]}}